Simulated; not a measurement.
{"formula": "Nb2MoRh9", "space_group": "P4/mmm", "property": "optical response and colour of a metal", "method": {"name": "r²SCAN", "program": "dft", "known_error": "In our tests on 21 metals, its reflectance near 633 nm missed the measured one by 4 percentage points in the median, but by 19 to 28 in copper, TiN and AuAl₂, and in an earlier test by 38 in VN."}, "notes": ["The spectrum is that of independent particles, without local fields or spin–orbit coupling. The free electrons' damping isn't calculated, but taken as 0.1 eV. The transitions between bands are smeared by 0.1 eV, and their lifetimes, which would smooth peaks and dips, are left out.", "A reflectance is a flat surface's at normal incidence, and the colour is that of its mirror reflection in daylight. They and ε are means over polarisations. The film is free-standing and has that mean ε, and the sunlight is AM1.5G. The sphere is far smaller than the wavelength, and a value for a range is a mean over photon energy.", "The lowest plasmon is taken as the first energy at which ε₁ rises through zero with an ε₂ under 2, or under 5 if that zero is sharp. The strongest peak of energy loss can lie far higher. Over 8 eV ε₁ often grazes zero, so the plasmon can be many eV wide, and another zero could have counted. Its energy hasn't been tested against measurement."], "values": {"unscreened_plasma_energy_of_free_electrons_eV": 5.31, "least_unscreened_plasma_energy_over_polarisations_eV": 4.98, "polarisation_of_plasmon_and_onset": "none, as they are those of the mean ε", "lowest_plasmon_eV": 9.69, "interband_onset_eV": null, "reflectance_percent": {"450 nm": 70, "550 nm": 68, "633 nm": 67, "650 nm": 66}, "permittivity_at_633_nm": {"ε1": 4.8, "ε2": 52}, "interband_ε2": {"0.5 eV": 25, "0.75 eV": 49, "1 eV": 56, "1.25 eV": 49, "1.5 eV": 59, "2 eV": 51, "3 eV": 32, "5 eV": 7.5}, "colour_CIELAB": {"L*": 86, "a*": -1, "b*": -1, "C*": 2}, "sunlight_absorbed_by_an_opaque_piece_percent": 32, "daylight_through_a_10_nm_film_percent": 7, "width_of_hyperbolic_range_eV": 0.0, "absorption_of_a_small_sphere_in_water_um2_per_um3": {"400 to 700 nm": 5.9, "700 to 1350 nm": 2.3}, "mean_interband_ε2_from_800_to_2500_nm": 49}, "structure": {"cell": {"a": 3.854, "c": 11.571}, "sites": [["Nb", "2g", 0, 0, 0.3342], ["Mo", "1a", 0, 0, 0], ["Rh", "1c", 0.5, 0.5, 0], ["Rh", "2e", 0, 0.5, 0.5], ["Rh", "2h", 0.5, 0.5, 0.3317], ["Rh", "4i", 0, 0.5, 0.1625]], "relaxed_in": "r²SCAN", "starting_structure": "a calculated one from the Alexandria database"}, "ground_state": {"method": "r²SCAN", "program": "dft", "energy_above_hull_meV_per_atom": 21, "magnetic_order": "none"}, "notes_on_the_results": {"notes": ["The free electrons' plasma energy is 5.31 eV (5.5 across c and 5.0 along c). The mean ε₁ first rises through zero at 0.63 eV, but with an ε₂ of 45 that is too damped to count as a plasmon. The lowest zero that is sharp, or has little loss, is the plasmon at 9.69 eV.", "Up to 8 eV, the mean ε₂ of the transitions between bands has local peaks of 58 at 0.9 eV and 60 at 1.6 eV. It is already over 1 at 0.3 eV, the lowest energy that is looked at, so no onset is given. A clear window, in which it stays under 1 just above the plasmon, is looked for only where the plasmon lies under 5 eV.", "The absorption of a small sphere of it in water has no strong, clear peak between 0.5 and 5 eV, but rises to 36 μm² per μm³ by 5 eV. The sphere's plasmon needs ε₁ near −3.5 and a small ε₂.", "From 2.10 eV to 2.21 eV, ε₁ is negative for one polarisation and positive for another. But to count as hyperbolic it has to be larger in size than ε₂ in both, and no such range is 0.05 eV wide. Within that stretch it comes nearest at 2.18 eV, where ε is −2.0 + 49i across c and 2.5 + 57i along c."]}, "run_times": {"this_property": ["r²SCAN single point with independent-particle optics (12 atoms, 384 k-points, 192-point k-mesh for the optics, 213 bands, k·p interpolation between the k-points): 5.3 min on 4 vCPUs (Intel Xeon)."]}}